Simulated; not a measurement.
{"formula": "Ti6IrHg", "space_group": "Pm-3", "property": "plasma frequency and Fermi velocity", "method": {"name": "r²SCAN", "program": "The DFT code and BoltzTraP2 26.3.1", "known_error": "In our tests on 28 metals, its plasma frequencies missed the measured ones by 13% in the median and were mostly too high, most of all in the magnets Fe and FeSn, at 1.7 and 2.6 times the measured."}, "notes": ["BoltzTraP2 interpolated the bands from 980 irreducible k-points. The sums over the Fermi surface are at 300 K, without spin–orbit coupling, averaged over magnetic domains. The plasma frequency is Drude's, unscreened. All electrons are taken to have one mean free path λ, which isn't calculated. Correlations that make electrons heavier are left out.", "These are the figures of the magnetic order that is given, and can change much with that order."], "caution": "The crystal's structure or ground state is in some doubt; see the notes after the results.", "structure": {"cell": {"a": 5.083}, "sites": [["Ti", "6f", 0.2384, 0, 0.5], ["Ir", "1a", 0, 0, 0], ["Hg", "1b", 0.5, 0.5, 0.5]], "relaxed_in": "r²SCAN", "starting_structure": "a calculated one from the Open Quantum Materials Database"}, "values": {"plasma_frequency_eV": 2.15, "rms_fermi_velocity_1e5_m_per_s": 2.0, "resistivity_times_mean_free_path_1e-16_ohm_m2": 22.9}, "ground_state": {"method": "r²SCAN", "program": "dft", "energy_above_hull_meV_per_atom": 16, "magnetic_order": "antiferromagnetic", "kind_of_order_is_decided_in_this_method": false}, "notes_on_the_results": {"notes": ["On their own k-mesh, these sums have 0.73 states per eV and atom at the Fermi level.", "The remaining notes are on the crystal's structure and ground state.", "The magnetic order is undecided, since the lowest states are too close to rank with confidence. DFT often gives a metal weak moments that the real one lacks, so this one's may not be real."]}, "run_times": {"this_property": ["r²SCAN single point with band energies, 8 runs (16 atoms, 7×7×7 k-mesh, spin-polarised): from 28 s (bands at 125 k-points) to 2.3 min (bands at 320 k-points) on 16 vCPUs, summing to 13 min.", "BoltzTraP2, band interpolation and Boltzmann transport, 4 runs (16 atoms, 22 bands): from 11 s (56 irreducible k-points) to 19 s (980 irreducible k-points) on 4 vCPUs (AMD EPYC), summing to 55 s.", "Together these used 3.4 vCPU-hours."]}}